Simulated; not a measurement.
{"step": "CH3NC(CH2)NCH3* → CH3NC(CH2)NCH2* + H*", "face": "MnP-type RhSi(011)", "about": "Part of a network of reactions for the thermal atomic layer deposition of RhSi on itself. The slab was cut from the crystal at rev-vdW-DF2's lattice (a = 5.570, b = 3.107, c = 6.393 Å), and is 7.0 Å thick, with its lowest 50% of atoms held and Si outermost. In rev-vdW-DF2 it had the lowest surface energy of 38 endings of 9 low-index faces that aren't polar, each in its smallest cell, at chemical potentials midway between those of the film's equilibria with its two neighbouring solids. In rev-vdW-DF2's tests of this slab with Cl, CO and an adatom, a finer k-mesh than the energies' moved an energy of adsorption by up to 0.02 eV (1.2%), and more held layers by 0.05 eV (3.8%), where the percentages are of those energies' mean size. The film is taken to be this form of the crystal, though it may grow in another, or be amorphous.", "method": "Plane-wave PAW DFT in our DFT code. rev-vdW-DF2 made the structures and vibrations, from starts that learned potentials proposed, and r²SCAN+rVV10, optB88-vdW and RPBE are single points on those structures. optB88-vdW is close kin to rev-vdW-DF2, so their agreement shows little, and RPBE has no dispersion, so it binds large fragments too weakly. A star marks what is adsorbed. Each fragment is alone in its cell on a clean face, where a film that grows is crowded and rough. Energies are electronic, with no zero-point energy unless they say so. The slab is Rh48Si48, with its lowest 48 atoms held, in a cell of 1.58 nm² by 25 Å, with a dipole correction. Its k-mesh is 2×2 shifted for structures and 2×2 shifted for energies, which are extrapolated from a Gaussian smearing of 0.2 eV. Each energy had a search for lower electronic states. rev-vdW-DF2's also tested for a magnet, and the other methods have spin only where it found one. Wavenumbers are with the slab held still, so by the reduced mass the stretch of a bond to one of its atoms is too low, by up to about half where that atom is much the lighter. Reactants and products are each at their lowest found, and apart, from runs that aren't among those timed here. Atoms count as bonded within 1.22 times the sum of their covalent radii plus 0.1 Å, and hollows of different stacking aren't told apart.", "search": "The learned potential PET-MAD began 18 scans and 40 guesses with the bonds half made, and refined the lowest, which it also tried at 24 other places. Another learned potential climbed from 32 copies of the lowest tops. DFT tried 4 of the lowest paths, and a lower one may exist. Moves between sites and conformers are taken to be faster than the step. One calculator jumped between all these structures, which is the likely cause of any warning on its trajectory's energy.", "known_errors": ["Against 15 barriers of small molecules on Ru, Rh, Ir and NiAl, derived from measurements (three are those of functionals that match molecular beams, one of them RPBE), the mean absolute error was 0.41 eV (46% of the mean size) in rev-vdW-DF2, 0.50 (55%) in r²SCAN+rVV10, 0.35 (39%) in optB88-vdW and 0.16 (18%) in RPBE. On average rev-vdW-DF2 put the 7 from the gas 0.56 eV (77%) too low, the 5 splittings on the surface 0.29 eV (31%) too low and the 3 recombinations 0.28 eV (22%) too high. In rev-vdW-DF2, 29 differences between them of over 0.2 eV (0.87 on average) were 58% off, and 86% had the right sign. So rev-vdW-DF2 missed our pass mark (0.2 eV and 25%, with differences under 50% off and 85% right in sign). RPBE met it. Trends between faces are barely tested. No measured case had a halogen, a precursor or a large ligand, or was on Mo or a silicide.", "A random 162 steps were searched again on PET-MAD alone, about three times as hard and from another seed. In rev-vdW-DF2 its top was over 0.1 eV lower (about 14% of a typical barrier) in 24, and that much higher in 11. Only 10 of the lower ones were converged saddles that lead to the products, and those were at most 0.5 eV lower.", "As a test of the program alone, VASP made r²SCAN+rVV10 single points on the same structures for 1099 steps of smaller fragments without spin. Its barriers differed from our DFT code's by a mean 0.004 eV (0.6% of their mean size), and by at most 0.03."], "outcome": "The top is a saddle that was converged on DFT's forces, with a negative curvature along its mode. DFT relaxations from its two sides gave the structures before and after it. Those could stop at 0.05 eV/Å, so either may be a shelf and no true minimum.", "top_above_the_reactants_eV": {"rev-vdW-DF2": 0.97, "r²SCAN+rVV10": 1.02, "optB88-vdW": 1.08, "RPBE": 1.16, "range": "0.19 eV, 18% of their mean size (0.11 eV without RPBE)"}, "reaction_energy_eV": {"rev-vdW-DF2": 0.46, "r²SCAN+rVV10": 0.41, "optB88-vdW": 0.52, "RPBE": 0.7, "range": "0.29 eV, 56% of their mean size (0.11 eV without RPBE)", "signs": "agree"}, "rates": {"about": "By transition-state theory, at kT/h over the highest in free energy of the top and the two sides, with no tunnelling, diffusion or count of equivalent paths. Where two fragments meet, a constant is per site, and is to be multiplied by both coverages. The adsorbate's atoms vibrate harmonically on a rigid slab, with imaginary modes and those under 50 cm⁻¹ raised to that, which understates the entropy of what is loosely bound.", "°C": [200, 300, 400], "forward": {"rev-vdW-DF2_zero_point_change_to_the_top_eV": -0.17, "rev-vdW-DF2_prefactor_over_the_top_at_300_°C_per_s": "1.5e+12", "log10_rate_constant_per_s": {"rev-vdW-DF2": [3.5, 5.1, 6.2], "r²SCAN+rVV10": [3.0, 4.7, 5.8], "optB88-vdW": [2.5, 4.2, 5.4], "RPBE": [1.5, 3.4, 4.8], "range": [2.0, 1.7, 1.4], "range_without_RPBE": [1.0, 0.9, 0.8]}}, "backward": {"rev-vdW-DF2_zero_point_change_to_the_top_eV": -0.08, "rev-vdW-DF2_prefactor_over_the_top_at_300_°C_per_s": "2.5e+13", "log10_rate_constant_per_s": {"rev-vdW-DF2": [8.7, 9.6, 10.2], "r²SCAN+rVV10": [7.6, 8.7, 9.5], "optB88-vdW": [8.2, 9.2, 9.9], "RPBE": [9.3, 10.1, 10.6], "range": [1.7, 1.4, 1.1], "range_without_RPBE": [1.1, 0.9, 0.7]}}}, "in_rev-vdW-DF2": {"apart": {"CH3NC(CH2)NCH3*": "C to 1 Rh; N to 1 Si (×2)", "CH3NC(CH2)NCH2*": "C to 1 Rh (×2); N to 1 Si (×2)", "H*": "H to 1 Si"}, "along_the_path": {"before": {"eV_against_the_top_on_the_structures_mesh": -1.0, "parting_C6–H9_Å": 1.1, "bonded": "C to 1 Rh; N to 1 Si (×2)"}, "top": {"eV_against_the_top_on_the_structures_mesh": 0.0, "parting_C6–H9_Å": 1.74, "bonded": "C to 1 Rh (×2); N to 1 Si (×2); H to 1 Rh"}, "after": {"eV_against_the_top_on_the_structures_mesh": -0.19, "parting_C6–H9_Å": 2.97, "bonded": "C to 1 Rh (×2); N to 1 Si (×2); H to 2 Rh"}}, "at_the_top": {"bonds_to_the_slab_Å": {"C1–Rh(s)": [2.36], "C4–Rh(s)": [2.39], "N5–Si(s)": [1.94], "H9–Rh(s)": [1.68], "N10–Si(s)": [1.79]}, "own_bonds_Å": {"C1–C4": 1.39, "C4–N5": 1.44, "N5–C6": 1.33, "C4–N10": 1.42, "N10–C11": 1.47}, "bader_charge_e": -1.13, "bader_charges_e": {"C1": -0.09, "C4": 0.6, "N5": -1.33, "C6": 0.49, "N10": -1.38, "C11": 0.34}, "work_function_eV": {"clean": 4.84, "with_it": 4.28}, "d_band_centre_of_the_bonded_atoms_when_clean_eV": -2.06, "largest_move_of_a_slab_atom_Å": 0.2, "wavenumbers_cm-1": "394i 58 126 143 162 197 238 274 315 350 427 434 455 537 579 646 725 772 812 849 875 885 1059 1098 1149 1153 1199 1277 1333 1402 1412 1430 1450 1473 1495 2895 2968 3016 3019 3051 3135 3149", "structure_Å": "C1 0.00 0.00 1.69; H2 -0.35 1.02 1.81; H3 -0.72 -0.80 1.86; C4 1.36 -0.26 1.79; N5 1.80 -1.63 1.91; C6 3.07 -1.88 2.22; H7 3.36 -2.93 2.27; H8 3.68 -1.11 2.70; H9 3.88 -1.63 0.70; N10 2.35 0.76 1.89; C11 2.13 1.85 2.83; H12 1.27 2.49 2.56; H13 1.98 1.46 3.85; H14 3.03 2.49 2.83; Rh(s) 0.78 -0.22 -0.53; Si(s) 1.44 -2.38 0.16; Rh(s) 3.44 -1.18 -0.86; Si(s) 2.85 1.01 0.19"}}, "run_times": ["a search for a fragment's poses with the learned potential PET-MAD (110 atoms): 947 s on 16 vCPUs (Intel Xeon).", "a search for a step's saddles with the learned potential PET-MAD (110 atoms): 1,059 s on 16 vCPUs (Intel Xeon).", "rev-vdW-DF2 search for a saddle and its ends in our DFT code, with the learned potential PET-MAD choosing the steps, 2 runs (110 atoms): 770 to 851 s each on 16 vCPUs (AMD EPYC).", "rev-vdW-DF2 relaxation of a slab in our DFT code (96 atoms): 34 s on 16 vCPUs (AMD EPYC).", "rev-vdW-DF2 single point on a slab in our DFT code, with a search for lower electronic states, 3 runs (96 to 110 atoms): 30 to 890 s each on 16 vCPUs (AMD EPYC, Intel Xeon).", "r²SCAN+rVV10 single point on a slab in our DFT code, with a search for lower electronic states, 2 runs (96 to 110 atoms): 138 to 155 s each on 16 vCPUs (AMD EPYC).", "optB88-vdW single point on a slab in our DFT code, with a search for lower electronic states, 2 runs (96 to 110 atoms): 26 to 68 s each on 16 vCPUs (AMD EPYC, Intel Xeon).", "RPBE single point on a slab in our DFT code, with a search for lower electronic states, 2 runs (96 to 110 atoms): 19 to 28 s each on 16 vCPUs (AMD EPYC).", "searches for saddles and their ends with a learned potential, and not DFT (110 atoms): 23 s on one shared H100.", "rev-vdW-DF2 force constants of an adsorbate by finite differences in our DFT code, 3 runs (110 atoms): 641 to 824 s each on 16 vCPUs (AMD EPYC)."]}